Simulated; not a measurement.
{"series": "P in place of the Si on the dangling bonds in a stack of SiO₂ on strained Si₀.₇₅Ge₀.₂₅(001)", "what_changes": "the site", "about": "These values are gathered from the members' own records, and the series may have further members that aren't given here. A pair of members is compared in the methods that have both. The methods disagree on it if two put it in opposite orders, each by more than any stated margin, and it's otherwise too close to tell if one is within that margin. Signs are counted likewise. A percentage is null where the mean size is within the margin. Agreement between methods doesn't show that they're right.", "quantities": [{"quantity": "the energy that passivation takes up, in eV, with atoms exchanged with their elements and the Fermi level at mid-gap in Si₀.₇₅Ge₀.₂₅", "methods_and_checks": ["Plane-wave PAW DFT, with waves that fade out about a cutoff of 510 eV and end at 561, the one k-point (¼, ¼, ¼) and 0.01 eV of Gaussian smearing. The meta-GGA r²SCAN and the screened hybrid HSE06 each relaxed all the atoms, at a fixed lattice. The learned potential PET-MAD proposed the forms. Each defect is in its lowest held charge, and a group such as OH is whole unless a note says otherwise. A layer's band edges are calculated apart, in the same functional on a k-mesh, and lined up by the potential at its inner atoms. They are the bulk material's, and lack a thin layer's confinement, though a monolayer's are those of the lone sheet. A crystal's have r²SCAN's shift from spin–orbit coupling, which nothing else has, and a glass's lie in the tails of its bands. Against 10 measured activation energies of H₂'s reaction with dangling bonds and of the H's loss, with zero-point terms, HSE06 was 0.35 eV off on average (16% of their size). That missed our marks, but beat predicting no change between like cases. The others' mean misses were: HISS 0.36 eV (17%), r²SCAN 0.39 eV (18%). At the Si and Ge of a channel, its barriers counted from H₂ in the gas were on average 0.33 eV too low (21%), and its energies to free an H atom 0.48 eV too high (18%). Some of the measured barriers count from H₂ dissolved in the oxide, which could move that first error by 0.1 eV (6%) either way. Those are all in Si, SiGe, SiC or SiO₂, and no other material's, passivant's or step's energy was checked. r²SCAN's anharmonic X–H stretches were on average 2.6% from 12 measured ones, some of them on free surfaces. That failed our check, as it did no better between like cases than predicting no change. Against 10 measured levels of dangling bonds at Si and SiC under SiO₂, HSE06 was 0.58 eV off on average (28% of the gap). That failed our check, as it did no better between like cases than predicting no change. On Si its +1/0 levels were on average 0.31 eV too low (28%), and its 0/−1 levels 0.13 eV too high (12%). On SiC those of a C adatom over a second-layer C, which may not be the measured centre, were 2.01 eV too high (62%). Against 46 measured levels of main-group defects in bulk crystals, placed in the middle of such stacks' channels, HSE06 gave a value for 43, and was 0.13 eV off on average (7% of the gap). That missed our marks, but beat predicting no change between like cases. Against 24 measured levels of transition metals placed likewise, HSE06 was 0.18 eV off on average (13% of the gap). That passed our check. Against 9 measured levels in insulators, which are less surely assigned, HSE06 gave a value for 7, and was 0.54 eV off on average (8% of the insulator's calculated gap), mostly too low. That missed our marks, but beat predicting no change between like cases. Against 36 measured valence offsets at insulators, HSE06 was 0.73 eV off on average (36% of their size), mostly too low. That missed our marks, but beat predicting no change between like cases. HSE06's isotropic hyperfine couplings were a median of 22% from 9 measured ones. That missed our marks, but beat predicting no change between like cases. On SiO₂ on strained Si₀.₇₅Ge₀.₂₅(001): The disorder of so small a cell leaves a built-in field of about 0.5 V/nm in the film, in HSE06, which shifts its levels with depth. The alloy's order has two planes of pure Si and two of half Ge in turn, which a trend with depth will follow. The three planes beside interface 2 have no Ge."], "members": [{"member": "a dangling bond on Si, backed by three O, at H113, 3.6 Å into the amorphous SiO₂ from interface 2, strained Si₀.₇₅Ge₀.₂₅(001) under SiO₂", "note": "Bare: In r²SCAN the search found a lower electronic state for charge −1, whose energy is given without a relaxation of its own. Bare: In charge 0 the atoms ended in different forms in HSE06 and r²SCAN, so part of their difference is one of structure.", "HSE06": 0.85, "HISS": 1.01, "r²SCAN": 1.07}, {"member": "a dangling bond on Si, backed by three Si, at H110, 0.8 Å into the Si₀.₇₅Ge₀.₂₅ from interface 2, strained Si₀.₇₅Ge₀.₂₅(001) under SiO₂", "HSE06": -1.3, "HISS": -1.3, "r²SCAN": -1.27}, {"member": "a dangling bond on Si, backed by two Si and one Ge (a centre of the Pb family), at H106, 0.9 Å into the Si₀.₇₅Ge₀.₂₅ from interface 1, strained Si₀.₇₅Ge₀.₂₅(001) under SiO₂", "HSE06": -1.59, "HISS": -1.61, "r²SCAN": -1.53}, {"member": "a dangling bond on Si, backed by two Si and one Ge (a model of the Pb1 centre), at H109, 1.0 Å into the Si₀.₇₅Ge₀.₂₅ from interface 1, strained Si₀.₇₅Ge₀.₂₅(001) under SiO₂", "HSE06": -1.51, "HISS": -1.55, "r²SCAN": -1.44}, {"member": "a dangling bond on Si, backed by two Si and one O, at H111, 0.8 Å into the Si₀.₇₅Ge₀.₂₅ from interface 2, strained Si₀.₇₅Ge₀.₂₅(001) under SiO₂", "HSE06": -0.27, "HISS": -0.2, "r²SCAN": -0.2}], "agreement": {"margin": 0.05, "all methods": {"on_each_member's_sign": {"agree": 5, "disagree": 0}, "on_each_pair's_order": {"agree": 10, "disagree": 0}}, "HISS against HSE06": {"on_each_member's_sign": {"agree": 5, "disagree": 0}, "on_each_pair's_order": {"agree": 10, "disagree": 0}, "mean_difference": 0.034, "mean_absolute_difference_as_percent_of_the_mean_size": 5.3, "mean_absolute_difference_in_changes_between_members_as_percent_of_their_mean_size": 8.0}, "r²SCAN against HSE06": {"on_each_member's_sign": {"agree": 5, "disagree": 0}, "on_each_pair's_order": {"agree": 10, "disagree": 0}, "mean_difference": 0.09, "mean_absolute_difference_as_percent_of_the_mean_size": 8.2, "mean_absolute_difference_in_changes_between_members_as_percent_of_their_mean_size": 6.4}}}]}